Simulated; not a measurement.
{"formula": "Au4Zn3In", "space_group": "Pmma", "property": "Bader charges", "method": {"name": "r²SCAN, with Bader's analysis of the density", "program": "our DFT code", "known_error": "In our tests on over 100 crystals, our DFT code's and VASP's mean charges of an element differed by 0.01 e in the median, and by about 0.3 e at most, in perchlorates, where our DFT code's match a calculation with all the electrons."}, "notes": ["Sites are numbered by element in the order of the structure's list, and are given only where an element's atoms differ by 0.05 e or more.", "A Bader charge is not an oxidation state: in a salt it's usually smaller, and in an alloy it also counts how the atoms share the space.", "Our own script averages the atoms' charges, and gives any maximum of the density on a bond between two like atoms of a non-metal or metalloid to those atoms.", "Electrons between the atoms, as in an electride, count as an atom's unless the density has a maximum there.", "The values leave out spin–orbit coupling."], "structure": {"cell": {"a": 8.975, "b": 6.557, "c": 4.55}, "sites": [["Au", "4g", 0, 0.2326, 0], ["Au", "4k", 0.25, 0.2312, 0.4331], ["Zn", "2c", 0, 0, 0.5], ["Zn", "2e", 0.25, 0, 0.9286], ["Zn", "2f", 0.25, 0.5, 0.9555], ["In", "2d", 0, 0.5, 0.5]], "relaxed_in": "r²SCAN", "starting_structure": "a calculated one from the Alexandria database"}, "values": {"mean_charges_e": {"Au": -0.64, "Zn": 0.6, "In": 0.78}, "charges_of_unlike_sites_e": {"Zn1": 0.62, "Zn2": 0.62, "Zn3": 0.55}, "mean_basin_volumes_Å3": {"Au": 20.6, "Zn": 11.9, "In": 15.9}}, "ground_state": {"method": "r²SCAN", "program": "our DFT code", "energy_above_hull_meV_per_atom": 67, "magnetic_order": "none"}, "run_times": {"this_property": ["Our DFT code, r²SCAN single point with Bader charges (16 atoms, 320 k-points): 30 s on 16 vCPUs (Intel Xeon)."]}}